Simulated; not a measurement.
{"material": "amorphous Ge₂₈S₅₆Se₁₆", "family": "infrared chalcogenide glasses", "design": {"base": "S", "second": "Ge", "second_percent": 28, "third": "Se", "third_percent": 16, "fourth": null, "fourth_percent": 0}, "nominal_atomic_percent": {"Ge": 28.0, "S": 56.0, "Se": 16.0}, "method": "One cell of this glass, which learned potentials quenched from the melt and DFT then relaxed. One cell's values scatter about the glass's. The melts were cooled under a load, which was chosen to bring six trial glasses near their measured densities. So fast a quench leaves more disorder than a real glass has, and the composition may really crystallise or unmix. VASP then calculated the cells in r²SCAN+rVV10 at one k-point, without spin. A learned potential proposes how the ions follow a strain or a field, and directions in which it slides are pinned. That can leave one cell's modulus a fifth too high. The moduli are Voigt's averages, an upper bound. Neighbours are counted within 0.4 Å of the sum of their covalent radii but not across four-membered rings, and their means are over the atoms. The mean bond length averages each kind of bond's median. The formation energy is from the elements' crystals and molecules, with no correction. The electrons' responses are plain r²SCAN's. The spectrum is of independent electrons on a finer mesh, with the empty bands raised by HSE06's shift. Tauc's line is fitted where α is 100,000 to 400,000 per cm. The index is at 1550 nm, from that spectrum alone. The index leaves out the defects' absorption, below the Tauc gap or under 0.25 eV in r²SCAN. A nearly gapless cell's index can be a fifth from the others'.", "check_against_measurements": {"summary": "Against measurements on chalcogenide films and glasses, this method's mean error, and its root-mean-square error in a change, were: density 3% low and 4% (32 cases, and 1 with no value); Young's modulus 14% low and 20% (32 cases); index 7% high and 11% (18 cases); dielectric constant κ 4% high and 24% (8 cases, and 2 with no value); Tauc gap 22% low and 29% (27 cases). Over amorphous materials of all sorts, they were 1% high and 2% for 50 bond lengths, and 1% high and 13% for 53 coordination numbers. Between like materials the Tauc gap did no better than predicting no change. There were too few cases to judge dielectric constant κ. No formation energy or thermal conductivity was compared.", "properties": {"density": {"bar": "met", "least_change_taken_as_resolved": "10%"}, "Young's modulus": {"bar": "missed, with an error in a change of 20%, against a bar of 13% and 44% for predicting no change", "least_change_taken_as_resolved": "22%"}, "refractive index": {"bar": "missed, with an error in a change of 11%, against a bar of 3.5% and 22% for predicting no change", "least_change_taken_as_resolved": "13%"}, "mean bond length": {"bar": "missed, with an error in a change of 2.7% among films, against a bar of 2% and 22% for predicting no change", "least_change_taken_as_resolved": "4%"}, "mean coordination number": {"bar": "missed, with an error in a change of 13% (15% among films), against a bar of 10% and 69% for predicting no change", "least_change_taken_as_resolved": "17%"}}, "failed": {"Tauc gap, between like materials": "an error in a change of 29%, against a bar of 9% and 24% for predicting no change"}}, "atoms_in_the_cell": {"Ge": 28, "S": 56, "Se": 16}, "density_g_per_cm3": 3.05, "youngs_modulus_gpa": 13.881, "mean_coordination": 2.56, "mean_bond_length_angstrom": 2.253, "formation_energy_ev_per_atom": -0.228, "static_dielectric_constant": 6.021, "refractive_index": 2.148, "bulk_modulus_gpa": 11.856, "shear_modulus_gpa": 5.319, "electronic_dielectric_constant": 4.683, "hse06_gap_between_levels_at_gamma_ev": 2.6, "failures": [], "structure_from_the_learned_potential": {"cubic_cell_side_angstrom": 13.975, "positions_angstrom": {"Ge": [[12.53, 0.089, 1.206], [10.479, 6.362, 1.67], [7.979, 1.075, 2.623], [2.654, 2.364, 9.69], [5.005, 5.667, 6.736], [5.209, 2.883, 2.154], [3.245, 9.398, 2.161], [11.354, 1.068, 12.749], [7.63, 11.061, 7.816], [4.276, 10.852, 8.236], [9.732, 5.37, 4.295], [3.416, 11.739, 13.613], [2.958, 4.358, 4.272], [8.625, 1.229, 10.8], [2.199, 4.108, 1.088], [6.608, 10.222, 13.884], [2.259, 10.907, 10.438], [0.754, 7.699, 10.329], [1.485, 6.158, 13.182], [13.763, 8.079, 7.025], [13.572, 0.847, 8.586], [6.422, 8.809, 6.522], [12.226, 6.981, 12.536], [11.209, 6.561, 7.264], [9.559, 8.801, 13.466], [12.593, 0.869, 5.922], [10.422, 13.391, 8.333], [3.678, 2.72, 6.998]], "S": [[12.371, 2.41, 7.531], [13.114, 6.15, 10.655], [11.856, 8.524, 8.113], [11.102, 1.767, 0.901], [12.254, 13.328, 9.611], [0.717, 4.052, 13.409], [11.344, 2.78, 11.3], [3.721, 0.958, 8.32], [5.95, 1.302, 3.528], [8.544, 4.531, 8.264], [9.12, 3.371, 5.164], [4.185, 9.8, 10.232], [1.706, 7.972, 2.93], [2.512, 6.795, 11.336], [5.681, 3.549, 6.517], [11.7, 5.353, 3.223], [9.452, 11.487, 9.0], [9.688, 13.712, 12.08], [8.464, 5.957, 2.567], [2.248, 11.778, 8.385], [9.7, 2.25, 3.53], [3.284, 5.963, 0.507], [12.999, 1.932, 3.995], [0.714, 1.518, 10.388], [1.147, 4.53, 3.003], [10.449, 12.29, 3.081], [9.08, 1.153, 8.612], [1.599, 7.873, 8.31], [2.373, 4.049, 8.267], [7.459, 6.18, 9.136], [2.715, 2.291, 5.057], [5.878, 12.427, 8.04], [9.714, 7.072, 5.727], [0.025, 0.532, 2.878], [13.889, 7.567, 13.919], [7.83, 10.342, 5.69], [2.408, 12.636, 11.857], [11.488, 12.089, 1.325], [11.034, 8.713, 11.8], [8.662, 10.797, 13.261], [7.009, 9.105, 8.669], [6.577, 6.782, 5.64], [0.476, 13.898, 6.751], [6.831, 3.427, 0.72], [6.465, 0.82, 10.46], [13.281, 13.952, 13.072], [4.865, 4.794, 3.197], [10.346, 5.189, 8.899], [6.711, 9.808, 2.122], [5.595, 12.131, 13.369], [7.951, 7.2, 13.33], [2.981, 6.009, 5.777], [7.615, 1.555, 0.454], [9.339, 3.214, 11.576], [3.323, 2.19, 1.178], [2.939, 9.601, 13.908]], "Se": [[10.775, 8.688, 1.53], [3.991, 3.198, 11.452], [5.314, 5.869, 9.137], [2.429, 12.844, 1.485], [5.282, 8.202, 2.503], [10.769, 13.317, 6.005], [5.122, 1.271, 12.143], [3.374, 11.548, 3.194], [13.278, 5.859, 6.352], [0.221, 9.886, 11.07], [10.847, 5.335, 13.538], [0.416, 9.913, 5.621], [4.163, 9.461, 6.318], [6.161, 8.271, 12.603], [8.309, 12.686, 2.712], [13.933, 9.194, 3.462]]}}, "structure_relaxed_by_dft": {"cubic_cell_side_angstrom": 14.048, "positions_angstrom": {"Ge": [[12.613, 0.071, 1.218], [10.538, 6.388, 1.672], [8.05, 1.204, 2.563], [2.661, 2.411, 9.768], [5.009, 5.733, 6.791], [5.212, 2.957, 2.128], [3.273, 9.394, 2.129], [11.441, 1.067, 12.807], [7.662, 11.125, 7.895], [4.288, 10.893, 8.309], [9.768, 5.427, 4.333], [3.447, 11.749, 13.657], [2.961, 4.403, 4.308], [8.707, 1.263, 10.842], [2.174, 4.109, 1.12], [6.669, 10.258, 13.967], [2.259, 10.932, 10.494], [0.752, 7.709, 10.389], [1.481, 6.16, 13.249], [13.82, 8.066, 7.064], [13.632, 0.879, 8.641], [6.454, 8.857, 6.584], [12.296, 7.022, 12.601], [11.242, 6.569, 7.342], [9.635, 8.851, 13.519], [12.648, 0.888, 5.956], [10.504, 13.455, 8.385], [3.684, 2.773, 7.063]], "S": [[12.391, 2.42, 7.579], [13.183, 6.159, 10.724], [11.924, 8.547, 8.162], [11.166, 1.732, 0.904], [12.339, 13.399, 9.67], [0.69, 4.057, 13.504], [11.45, 2.787, 11.355], [3.745, 1.006, 8.398], [6.024, 1.399, 3.491], [8.571, 4.546, 8.285], [9.165, 3.418, 5.198], [4.175, 9.795, 10.28], [1.724, 7.943, 2.88], [2.512, 6.771, 11.39], [5.682, 3.611, 6.533], [11.747, 5.408, 3.264], [9.512, 11.553, 9.047], [9.742, 13.806, 12.136], [8.516, 6.021, 2.586], [2.257, 11.841, 8.451], [9.767, 2.285, 3.587], [3.277, 5.958, 0.518], [13.058, 1.937, 4.009], [0.712, 1.532, 10.448], [1.131, 4.541, 3.045], [10.433, 12.416, 3.076], [9.169, 1.161, 8.647], [1.592, 7.91, 8.362], [2.382, 4.104, 8.335], [7.503, 6.226, 9.094], [2.706, 2.341, 5.12], [5.891, 12.474, 8.176], [9.773, 7.123, 5.786], [0.023, 0.548, 2.903], [13.966, 7.595, 13.99], [7.84, 10.423, 5.752], [2.408, 12.663, 11.915], [11.572, 12.134, 1.405], [11.114, 8.758, 11.848], [8.745, 10.86, 13.368], [7.052, 9.15, 8.738], [6.586, 6.84, 5.666], [0.478, 14.025, 6.792], [6.781, 3.537, 0.639], [6.53, 0.875, 10.504], [13.366, 14.004, 13.145], [4.858, 4.86, 3.208], [10.365, 5.187, 8.951], [6.704, 9.927, 2.147], [5.63, 12.152, 13.376], [8.043, 7.242, 13.424], [2.971, 6.05, 5.822], [7.68, 1.713, 0.4], [9.456, 3.242, 11.617], [3.303, 2.189, 1.249], [3.033, 9.589, 13.936]], "Se": [[10.859, 8.715, 1.514], [4.013, 3.198, 11.561], [5.359, 5.911, 9.183], [2.414, 12.834, 1.443], [5.342, 8.249, 2.5], [10.865, 13.347, 6.049], [5.138, 1.244, 12.17], [3.371, 11.542, 3.151], [13.319, 5.828, 6.449], [0.248, 9.894, 11.176], [10.906, 5.37, 13.602], [0.457, 9.856, 5.628], [4.18, 9.487, 6.399], [6.254, 8.316, 12.675], [8.334, 12.875, 2.571], [14.03, 9.145, 3.463]]}}, "run_times": ["melt and quench on a learned NEP in LAMMPS, and an anneal on PET-MAD-S 1.6, 6 runs (100 atoms): 1,135 to 1,205 s each on 4 vCPUs (AMD EPYC).", "r²SCAN+rVV10 relaxation in VASP, 6 runs (100 atoms): 273 to 602 s each on 16 vCPUs (AMD EPYC, Intel Xeon).", "r²SCAN response to a field in VASP, 4 runs (100 atoms): 980 to 2,597 s each on 16 vCPUs (AMD EPYC, Intel Xeon).", "r²SCAN+rVV10 force constants in VASP, 4 runs (100 atoms): 581 to 702 s each on 16 vCPUs (AMD EPYC, Intel Xeon).", "r²SCAN+rVV10 elastic constants in VASP, 6 runs (100 atoms): 703 to 1,280 s each on 16 vCPUs (AMD EPYC, Intel Xeon).", "HSE06 levels in VASP, 4 runs (100 atoms): 178 to 279 s each on 16 vCPUs (AMD EPYC, Intel Xeon).", "r²SCAN optical spectrum in VASP, 4 runs (100 atoms): 376 to 945 s each on 16 vCPUs (AMD EPYC, Intel Xeon)."]}